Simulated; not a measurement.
{"property": "capture of carriers at a defect's level", "host": "diamond", "formula": "C", "space_group": "Fd-3m", "defect": "Ti on a site of C", "symbol": "Ti_C", "level": "(0/-1)", "series": ["Capture at the levels of Ti_C in diamond", "Capture at the (0/-1) level of Ti_C in diamond, alone and with a neighbouring defect", "Capture at the (0/-1) level of defects on a site of C in diamond", "Capture at the (0/-1) level of Ti on a group-IV site, in several hosts"], "method": "Every value is calculated by DFT, and not measured, in our plane-wave PAW DFT code. Each is under its method's name: the screened hybrid HSE06; DD-r²SCAN, which is r²SCAN with a share of 1/ε∞ = 0.173 of unscreened exact exchange; the middle-range hybrid HISS; or plain r²SCAN, whose gap is too narrow. The cell has 216 sites, on r²SCAN's lattice, with a shifted 2×2×2 k-mesh and smooth cutoffs centred on 390 eV (HSE06, DD-r²SCAN, HISS and r²SCAN). Each charge's start came from a search of many sites, shapes and spins in r²SCAN and HSE06. HSE06 relaxed those starts. To find two states that a downhill path joins, one charge's structure is then given the other charge and relaxed. Each method relaxed both states at those spins, and followed each along the line through the minima, with closed shells kept unpolarised. Lower electronic states were searched for at both minima's structures, and not at the other points. The points take a looser SCF tolerance than the default, which moved a test's energy by under 0.2 meV. Where the carrier leaves its orbital on the defect, the difference of the two curves is extended as a straight line. Levels have Kumagai and Oba's correction (Phys. Rev. B 89, 195205), and count from that method's own band edges. Cross-sections follow Alkauskas, Yan and Van de Walle (Phys. Rev. B 90, 075202), on each method's anharmonic curves. All take HSE06's electron–phonon coupling with the bands within 26 meV of the edge, uncorrected for the cell's charge, and a point charge's Sommerfeld factor at HSE06's harmonic mean mass. That analysis is by our own code. There is no spin–orbit coupling, dispersion term, vibrational entropy or narrowing of the gap by vibrations.", "lab_check": {"result": "This kind missed most of the marks that were set before it was compared with measurements. Only its levels passed. The figures are HSE06's, mostly for Si, Ge and GaN, and no gate oxide or silicon nitride was checked.", "levels": "Passed in HSE06 and DD-r²SCAN, and missed in the other two. 55 of 57 were found, and missed by 0.13 eV on average (10% of the gap), and by up to 0.67. DD-r²SCAN's missed by 0.13, HISS's by 0.18 and r²SCAN's by 0.28. Differences within a host missed by 0.14 eV, which is 90% of their mean size, though those over 0.2 eV had the right sign in 93% of pairs. The only three in oxides (Ga₂O₃ and ZnO) were all about 0.4 eV too shallow (34 to 71% of their depth). HSE06's gaps of GaN and AlN are 8% too narrow, and the other hybrids' 5 to 16% too wide. Oxides' gaps may be further off.", "relaxation_energies": "Missed. 20 were too large by 0.17 eV on average (53% of the measured mean), as an offset and not a factor, and the other hybrids' were larger still. In GaN about 0.07 eV of that comes from how the measured ones are defined. Changes within a host were good to 28%, and those over 0.1 eV had the right sign in 96% of pairs. Ten phonon energies were 37% too low, largely as they leave out the ions beyond the cell.", "light": "Missed. All 16 energies were too low, by 0.45 eV on average (17%; DD-r²SCAN's missed by 12% and HISS's by 11%) and by up to 1.3 in ZnO, though changes over 0.2 eV within a host all had the right sign. Ten widths in GaN were within 11% on average, but their order was unreliable.", "cross_sections": "Missed badly. 30 of 44 got a value. The 16 that release under three times their relaxation energy were off by a median factor of 10, and by up to 10⁵. The other 14 were off by a median factor of about 6,000, and by up to 10¹⁰ or more, nearly all too low, as were all 7 at attractive centres.", "barriers": "Missed. The cross-sections' own had a value for only 11, which missed by 0.02 eV on average, or as much as their size. Of the 16 classical barriers on the curves, 8 were under 0.1 eV, and the rest were 0.12 to 2.3 eV. So a high barrier or a small cross-section here doesn't show that the real capture is slow."}, "known_error": "A random sample, of 69 levels of 25 defects, was repeated in HSE06 in a cell about twice as large, at one k-point. In gaps over 2 eV the levels moved by 0.3% of the gap on average, the relaxation energies by 1.5% of their mean and the barriers by 5% of theirs. In narrower gaps those were 1.3%, 7% and 27%, the last mostly in a few cases. Cross-sections typically moved under twofold, but at worst by over 10⁵ (in Ge). By the later, fuller set of those repeats, about one in nine distances between the minima, and one in seven Huang–Rhys factors, moved by 10% or more. Searching 26 crossings in all coordinates changed their barriers by about 20% of their mean, and lowered 5 by over 0.1 eV. In a small cell, VASP's HSE06 repeated 172 sums of the two relaxation energies to 0.3% of their mean in the wider gaps, and to 0.5% in the narrower. In one more it ended in another electronic state, and was 55% higher. A barrier that rests on an extended curve is rough. Searching 47 defects again, with three times the random moves, found a state that was over 0.1 eV lower at 5 of their 154 stable charges (3%), all in oxides.", "definitions": "Q is the mass-weighted distance along the straight line from the higher charge's minimum (x = 0) to the lower's (x = 1). A charge's relaxation energy is its energy at the other's structure above its own minimum. Its phonon energy is from the cell's curvature along Q about that minimum, and its Huang–Rhys factor counts the phonons in its relaxation. A barrier on the curves is the least classical energy at which the two states meet, with the carrier at its band's edge. Tunnelling or a crossing off the line can make a real activation energy far lower, and a repulsive centre's field adds to it. Marcus's is (released − λ)²/4λ, for the mean relaxation energy λ, where the two are within twofold. A capture is inverted if it releases more than the final charge's relaxation energy. Light's energies are vertical ones, between the level and that band's edge. They're given where they lie in the gap and both charges keep the carrier on the defect, and don't show that it glows. A width is at half height, for a Gaussian. It takes one vibration along the line for all those in the cell, and so is narrower than they would give wherever soft and stiff ones both take part. A cross-section is for direct capture by many phonons alone, into one final structure, and is the coefficient over √(3kT/m), with the density-of-states mass. It leaves out capture through excited or hydrogen-like states, other vibrations, Auger capture and light, so a real one can be far larger. The carrier is taken to be in its band, though many oxides trap holes by themselves. A host's atom between the sites, with an empty site beside it, has sometimes just swung aside by about 1 Å, with its bonds whole. A small v is a vacancy.", "notes_with_values_in_HSE06_unless_they_name_another_method": ["Some of these results are doubtful; see the notes after them."], "band_gap_eV": {"HSE06": 5.29, "DD-r²SCAN": 5.59, "HISS": 6.02, "r²SCAN": 4.36}, "level_above_valence_band_eV": {"HSE06": 4.16, "DD-r²SCAN": 4.27, "HISS": 4.42, "r²SCAN": 3.69}, "distance_between_the_minima_u½Å": {"HSE06": 3.61, "DD-r²SCAN": 3.59, "HISS": 3.49, "r²SCAN": 3.64}, "longest_move_of_an_atom_Å": {"HSE06": 0.48, "DD-r²SCAN": 0.48, "HISS": 0.46, "r²SCAN": 0.48}, "states": [{"charge": 0, "net_spin_μB": 0, "structure_in_HSE06": "One Ti lies 0.49 Å from a 4-fold site of C, with 12 C at 1.79 to 2.65 Å. Only an atom's twelve nearest neighbours are counted, and others may be as near as the last.", "relaxation_energy_eV": {"HSE06": 0.11, "DD-r²SCAN": 0.1, "HISS": 0.07, "r²SCAN": 0.1}, "phonon_energy_meV": {"HSE06": 36, "DD-r²SCAN": 36, "HISS": 34, "r²SCAN": 36}, "Huang_Rhys_factor": {"HSE06": 3.0, "DD-r²SCAN": 2.7, "HISS": 2.1, "r²SCAN": 2.8}}, {"charge": -1, "net_spin_μB": 1, "structure_in_HSE06": "One Ti lies on a 4-fold site of C, with 12 C at 1.85 to 2.58 Å. Only an atom's twelve nearest neighbours are counted, and others may be as near as the last.", "relaxation_energy_eV": {"HSE06": 0.76, "DD-r²SCAN": 0.76, "HISS": 0.81, "r²SCAN": 0.67}, "phonon_energy_meV": {"HSE06": 32, "DD-r²SCAN": 32, "HISS": 33, "r²SCAN": 31}, "Huang_Rhys_factor": {"HSE06": 24.0, "DD-r²SCAN": 24.0, "HISS": 25.0, "r²SCAN": 21.0}}], "electron_capture": {"reaction": "Ti_C(0) + e⁻ → Ti_C(-1)", "centre": "neutral", "energy_released_eV": {"HSE06": 1.13, "DD-r²SCAN": 1.31, "HISS": 1.6, "r²SCAN": 0.67}, "barrier_rests_on_an_extended_curve_in": "HSE06, DD-r²SCAN and r²SCAN", "barrier_on_the_curves_eV": {"HISS": "not found, as the level stops moving", "r²SCAN": 0.0}, "emitted_light_eV": {"HSE06": 0.37, "DD-r²SCAN": 0.56, "HISS": 0.79}, "its_width_at_0_K_eV": {"HSE06": 0.19, "DD-r²SCAN": 0.2, "HISS": 0.23}, "absorbed_light_that_frees_the_carrier_eV": {"HSE06": 1.24, "DD-r²SCAN": 1.41, "HISS": 1.67, "r²SCAN": 0.77}, "doubts_on_the_cross_section": "With the coupling at Ti_C(0) instead, HSE06 gives 4.7e-20 cm².", "direct_multiphonon_cross_section_at_300_K_cm²": {"HSE06": 7.1e-17, "DD-r²SCAN": 3.7e-19, "r²SCAN": 1.8e-14}, "its_range_among_the_hybrids_in_decades": 2.3, "in_HSE06": {"coupling_eV_per_u½Å": 0.025, "coupling_taken_at": "Ti_C(-1)", "Sommerfeld_factor_at_300_K": 1.0, "coefficient_at_300_K_cm³_per_s": 1.2e-09, "cross_section_cm²": {"150 K": 3.7e-17, "450 K": 1.3e-16}, "its_activation_energy_near_300_K_eV": 0.04}}, "hole_capture": {"reaction": "Ti_C(-1) + h⁺ → Ti_C(0)", "centre": "attractive", "energy_released_eV": {"HSE06": 4.16, "DD-r²SCAN": 4.27, "HISS": 4.42, "r²SCAN": 3.69}, "barrier_rests_on_an_extended_curve_in": "r²SCAN", "barrier_on_the_curves_eV": {"HSE06": "over 2.5", "DD-r²SCAN": "over 2.5", "HISS": "over 2.5", "r²SCAN": "over 2.5"}, "emitted_light_eV": {"HSE06": 4.05, "DD-r²SCAN": 4.18, "HISS": 4.35, "r²SCAN": 3.59}, "absorbed_light_that_frees_the_carrier_eV": {"HSE06": 4.92, "DD-r²SCAN": 5.03, "HISS": 5.23}, "doubts_on_the_cross_section": "In HSE06 the capture releases over three times its relaxation energy, where one vibration gives far too little, and other routes usually take over. The coupling is that of one of several orbitals of nearly the same energy, so the carrier's own may differ. An attractive centre often captures much faster through its hydrogen-like states.", "direct_multiphonon_cross_section_at_300_K_cm²": {"HSE06": "under 1e-24", "DD-r²SCAN": "under 1e-24", "HISS": "under 1e-24", "r²SCAN": "under 1e-24"}, "in_HSE06": {"coupling_eV_per_u½Å": 0.13, "coupling_taken_at": "Ti_C(0)", "Sommerfeld_factor_at_300_K": 16.0}}, "agreement_between_methods": {"the_level_lies": {"in the gap's upper half": "HSE06, DD-r²SCAN, HISS and r²SCAN"}, "the_lower_barrier_on_the_curves_is": {"the electron's": "HSE06, DD-r²SCAN and r²SCAN"}, "the_electron's_capture_is": {"inverted": "HSE06, DD-r²SCAN and HISS", "not inverted": "r²SCAN"}, "the_hole's_capture_is": {"inverted": "HSE06, DD-r²SCAN, HISS and r²SCAN"}, "range_of_λ_among_the_hybrids_as_percent_of_its_mean": 3}, "atoms_in_HSE06": {"orbital_that_takes_the_carrier": "By Löwdin's projections at x = 0.5 and one k-point, which can make like atoms differ, it has 82% on Ti1 (mostly d), and 2% on the half of the atoms that is furthest from the defect.", "bonds_and_near_distances_that_change_most_Å_from_0_to_-1": ["C9–Ti1 2.537 → 2.963", "C10–Ti1 2.537 → 2.953", "C8–Ti1 2.537 → 2.953", "C5–Ti1 2.196 → 2.580", "C7–Ti1 2.196 → 2.580", "C6–Ti1 2.196 → 2.561"], "columns": "atom | place at x = 0, in Å from the defect's middle | move to x = 1, in Å | moments at x = 0 and 1, in μB", "nearest_atoms": ["Ti1 | 0.00 0.00 0.00 | 0.28 -0.28 -0.28 | 0.00 0.70", "C1 | -0.76 -1.43 0.76 | -0.04 0.09 0.02 | 0.00 0.02", "C2 | -0.76 0.76 -1.43 | -0.04 0.02 0.09 | 0.00 0.02", "C3 | 1.43 0.76 0.76 | -0.08 0.02 0.02 | 0.00 0.02", "C4 | 1.19 -1.19 -1.19 | 0.16 -0.15 -0.15 | 0.00 0.02", "C5 | -1.53 1.53 -0.34 | -0.02 0.01 0.04 | 0.00 0.01", "C6 | 0.34 1.53 1.53 | -0.04 0.00 0.00 | 0.00 0.01", "C7 | -1.53 -0.34 1.53 | -0.02 0.04 0.01 | 0.00 0.01", "C8 | -0.59 0.59 2.40 | -0.02 0.02 0.00 | 0.00 0.00", "C9 | -2.40 0.59 0.59 | -0.01 0.02 0.02 | 0.00 0.00", "C10 | -0.59 2.40 0.59 | -0.02 0.00 0.02 | 0.00 0.00"]}, "curves_in_HSE06": {"columns": "x | Q in u½Å | the cell's energy in eV above its own minimum, of Ti_C(0) | of Ti_C(-1). Brackets mark a point that the curve leaves out, as one charge's electrons are changing their state there or before it, and a dash one that wasn't obtained.", "points": ["-0.81 | -2.93 | 2.612 | –", "-0.64 | -2.31 | 1.496 | –", "-0.40 | -1.44 | 0.498 | (1.335)", "0.00 | 0.00 | 0.000 | 0.760", "0.25 | 0.90 | 0.077 | 0.487", "0.50 | 1.80 | 0.148 | 0.264", "0.75 | 2.71 | 0.122 | 0.082", "1.00 | 3.61 | 0.108 | 0.000", "1.35 | 4.86 | 0.428 | 0.235", "1.54 | 5.55 | 0.898 | 0.627", "1.77 | 6.39 | 1.825 | 1.427", "2.00 | 7.21 | 3.177 | 2.625"]}, "host_crystal": {"primitive_cell_Å": ["0.0000 1.7799 -1.7799", "-1.7799 -1.7799 0.0000", "0.0000 1.7799 1.7799"], "supercell_matrix": [[-3, 0, 3], [-3, 0, -3], [-3, -6, -3]], "nearest_image_Å": 10.7, "means_over_directions_in_r²SCAN": {"optical_permittivity": 5.78, "static_permittivity": 5.78}, "masses_of_one_band_and_valley_in_HSE06": {"electron": {"density_of_states": 0.48, "harmonic_mean": 0.37}, "hole": {"density_of_states": 0.61, "harmonic_mean": 0.33}}}, "notes_on_the_results": {"notes_with_values_in_HSE06_unless_they_name_another_method": ["In HISS the level stops moving along the line before it reaches the conduction band. An excited state, which an extended curve may follow, or other motions could still take it there, so this doesn't show that electrons are captured slowly.", "In r²SCAN the curves leave out one or more points at or between the minima, from where the energy or slope breaks from their trend, so barriers beyond that are less sure."]}, "run_times": ["HSE06 relaxation and search for lower electronic states in our DFT code, 3 runs (216 atoms): 21 to 40 s each on one H100.", "HSE06 in our DFT code: both charges' relaxations, the points of both curves, and the searches for lower electronic states (216 atoms): 193 s on one H100.", "HSE06 relaxation of the perfect supercell, and band edges in the primitive cell, in our DFT code (216 atoms): 9 s on one H200.", "HSE06 electron–phonon couplings with the band edges in our DFT code (216 atoms): 132 s on one H100.", "DD-r²SCAN in our DFT code: both charges' relaxations, the points of both curves, and the searches for lower electronic states (216 atoms): 206 s on one H100.", "DD-r²SCAN relaxation of the perfect supercell, and band edges in the primitive cell, in our DFT code (216 atoms): 15 s on one H200.", "HISS in our DFT code: both charges' relaxations, the points of both curves, and the searches for lower electronic states (216 atoms): 240 s on one H100.", "HISS relaxation of the perfect supercell, and band edges in the primitive cell, in our DFT code (216 atoms): 27 s on one H200.", "r²SCAN in our DFT code: both charges' relaxations, the points of both curves, and the searches for lower electronic states (216 atoms): 1,301 s on 32 vCPUs (AMD EPYC 9755).", "r²SCAN relaxation of the perfect supercell, and band edges in the primitive cell, in our DFT code (216 atoms): 27 s on 32 vCPUs (Intel Xeon)."]}